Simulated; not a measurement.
{"formula": "GdCoAl5", "space_group": "P4/mmm", "property": "orbital make-up of the electronic states", "method": {"name": "r²SCAN, with Löwdin's projections of the states", "program": "our DFT code", "known_error": "In our tests on 61 crystals, our DFT code and VASP agreed within 0.05 eV on a centre and 1 point on a share nine times in ten, but another choice of orbitals often changes a share by 10 to 60% of itself, and typically moves a centre by 0.1 eV, or by 0.3 for an early metal's d and 0.7 for a metal's p."}, "notes": ["Our DFT code projects the states on free atoms' orbitals, made orthogonal by Löwdin's method, and our own script averages over energy, so counts and shares are approximate.", "A shell's centre is the mean energy of the middle 80% of its filled states, over all its element's atoms, and its marks are the means around their 10% and 90% points. Its count includes its share of the bonds, so a formally empty shell has one too.", "r²SCAN puts Gd's filled 4f states about 3 eV too high, and its empty ones too low.", "Energies are from the Fermi level, and states are counted down to −12 eV, or −17 for Gd 5d and Al 3p. A shell may have gaps between its marks, so its centre is a mean and needn't be a level. Weight in a distant band can pull a mark far out, and the centre too.", "Densities of states are of both spins, and are converged to about 5%, except beside narrow peaks and in dips. Those at the Fermi level are averaged over about 0.1 eV, so beside a steep edge they take in its tail.", "The rest of the states lies in shells that aren't named, such as most elements' outer s, or in no orbital, as between the atoms. Most metals' empty p shells aren't projected on, so their neighbours' counts and shares take in part of that weight.", "The d shell of Gd is wide enough to take in part of the neighbours' states, so its weight in the filled states and at the Fermi level can be too high.", "These states are calculated without spin–orbit coupling, which would split Gd 4f.", "The remaining notes are on the crystal's structure and ground state.", "r²SCAN puts the magnetic metals Cr, Fe and Co too low in energy beside many of their compounds, so one that has been made can seem unstable, most of all where that element is among its competing phases.", "r²SCAN can choose the wrong magnetic order in a metal."], "structure": {"cell": {"a": 4.189, "c": 6.851}, "sites": [["Gd", "1a", 0, 0, 0], ["Co", "1b", 0, 0, 0.5], ["Al", "1c", 0.5, 0.5, 0], ["Al", "4i", 0, 0.5, 0.3129]], "relaxed_in": "r²SCAN", "starting_structure": "a calculated one from the Alexandria database"}, "values": {"filled_shells": {"Gd 5d": {"electrons_per_atom": 2.9, "centre_eV": -2.61, "lower_mark_eV": -5.9, "upper_mark_eV": -0.7}, "Gd 4f": {"electrons_per_atom": 7.0, "centre_eV": -4.71, "lower_mark_eV": -4.8, "upper_mark_eV": -4.6}, "Co 3d": {"electrons_per_atom": 8.1, "centre_eV": -1.89, "lower_mark_eV": -3.2, "upper_mark_eV": -0.9}, "Al 3p": {"electrons_per_atom": 2.0, "centre_eV": -3.32, "lower_mark_eV": -7.2, "upper_mark_eV": -1.0}}, "states_at_the_fermi_level_per_eV_per_atom": 0.24, "mean_states_per_eV_per_atom_in_ranges_from_the_fermi_level": {"−1.5 to 0 eV": 0.58, "−0.3 to 0 eV": 0.26, "0 to 0.3 eV": 0.25, "0 to 1.5 eV": 0.37}, "shares_at_the_fermi_level_percent": {"Al 3p": 43, "Co 3d": 25, "Gd 5d": 21, "Gd 4f": 2, "the rest": 9}, "states_at_the_fermi_level_per_eV_per_atom_of_its_element": {"Gd 5d": 0.36, "Gd 4f": 0.031, "Co 3d": 0.43, "Al 3p": 0.15}}, "ground_state": {"method": "r²SCAN", "program": "our DFT code", "energy_above_hull_meV_per_atom": 21, "magnetic_order": "antiferromagnetic"}, "notes_on_the_results": {"notes": ["Within 1.5 eV of the Fermi level the density of states, per eV and atom and averaged over about 0.1 eV, is highest (1.30) at −1.40 eV. It stays above half of that from −2.83 to −1.07 eV, which reaches beyond those 1.5 eV. Within 1.5 eV of the Fermi level it is lowest (0.24) at +0.05 eV."]}, "run_times": {"this_property": ["Our DFT code, r²SCAN single point with density of states (14 atoms, 225 k-points, 1,280-point k-mesh for the density of states, spin-polarised): 85 s on 16 vCPUs (Intel Xeon)."]}}